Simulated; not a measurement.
{"formula": "CrSe2", "space_group": "P6_3/mmc", "property": "lattice thermal conductivity", "of": {"temperature_K": 300}, "method": {"name": "the phonons' Boltzmann equation with three-phonon, four-phonon and isotope scattering but none by spins, and wave-like tunnelling between branches, on forces from r²SCAN+rVV10", "program": "The DFT code, phono3py 4.13 and FourPhonon 1.3, with our own scripts for the force constants", "known_error": "In our test of r²SCAN+rVV10 near 300 K on 14 crystals of layers or chains, and none of molecules, it was typically a factor of 1.4 from the measured value, and mostly too high. None of those was a metal or a magnet, or held hydrogen."}, "notes": ["The conductivity is a mean over directions, for the perfect lattice as it is at 0 K, whether or not that survives to this temperature.", "Across weak bonds the value is the least sure: in three layered crystals, other random supercells moved it by 11 to 24%, and the ratio of the best direction to the worst by up to 37%.", "The strongest bonds set the cubic forces' share, which says little of a loosely held atom.", "The carriers' medians are weighted by the heat that each mode carries, and that of the free path needn't be the product of the other two. These medians follow whichever modes still carry the heat, so more scattering can raise them.", "The carriers' speed along a direction is only its part that way, and the figures that name no direction are of the mean.", "Branches are counted from the lowest at each wavevector.", "The phonons' mesh has 2,205 wavevectors, and a listed mode's share of the heat is that of all its equivalent wavevectors together. The modes nearest Γ also stand for the longer waves that the mesh misses, so their shares, and those of the lowest frequencies, depend on the mesh.", "The grains' walls are taken to scatter every phonon. The values by axis within one grain include tunnelling.", "The heat capacity and the diffusivity too are the vibrations' alone.", "Wavevectors q are in the reciprocal axes of the conventional cell.", "The remaining notes are on the crystal's structure and ground state.", "Without a U, the gap in r²SCAN+rVV10 of a compound with moments on an open d shell can be several times too narrow.", "r²SCAN+rVV10 can choose the wrong magnetic order, or give one to a crystal that really has none."], "caution": "Some of these results are doubtful; see the notes after them.", "structure": {"cell": {"a": 3.3, "c": 12.868}, "sites": [["Cr", "2c", "1/3", "2/3", 0.25], ["Se", "4f", "1/3", "2/3", 0.628]], "relaxed_in": "r²SCAN+rVV10", "starting_structure": "a guess, made by putting other elements into another crystal's structure, and relaxing or resizing it with learned potentials"}, "values": {"conductivity_W_per_m_K": 28, "conductivity_by_axis_W_per_m_K": {"a": 40, "b": 40, "c": 3.0}, "isotopically_pure_conductivity_W_per_m_K": 30, "conductivity_in_100_nm_grains_W_per_m_K": 13, "conductivity_by_axis_within_one_100_nm_grain_W_per_m_K": {"a": 18, "b": 18, "c": 1.2}, "frequency_below_which_heat_is_carried_in_100_nm_grains_cm-1": {"50%": 80, "90%": 127}, "percent_of_heat_by_the_lowest_three_branches_in_100_nm_grains": 51, "lattice_thermal_diffusivity_mm2_per_s": 15, "isochoric_heat_capacity_MJ_per_m3_K": 1.9, "heat_carriers": {"median_free_path_nm": 94, "median_speed_km_per_s": 2.6, "median_lifetime_ps": 32, "percent_of_heat_capacity_that_carries_half_the_heat": 3.7}, "heat_carriers_along_the_best_direction": {"median_speed_km_per_s": 2.3, "median_lifetime_ps": 31, "percent_of_heat_capacity_that_carries_half_the_heat": 2.3}, "heat_carriers_along_the_worst_direction": {"median_speed_km_per_s": 1.4, "median_lifetime_ps": 90, "percent_of_heat_capacity_that_carries_half_the_heat": 0.19}, "frequency_below_which_heat_is_carried_cm-1": {"50%": 65, "90%": 114}, "percent_of_heat_by_frequency_cm-1": {"0 to 20": 7, "20 to 40": 23, "40 to 60": 18, "60 to 80": 19, "80 to 100": 17, "100 to 120": 10, "120 to 140": 4, "over 140": 3}, "percent_of_heat_by_branch": {"1": 18, "2": 20, "3": 16, "4": 16, "5": 15, "6": 12, "7 to 18": 3}, "modes_that_carry_the_most_heat": [{"branch": 4, "at": "q = (1/21, 0, 1/5)", "equivalent_wavevectors": 12, "frequency_cm-1": 27, "speed_km_per_s": 4.4, "lifetime_ps": 240, "percent_of_heat": 5.1}, {"branch": 3, "at": "q = (1/21, 0, 0)", "equivalent_wavevectors": 6, "frequency_cm-1": 26, "speed_km_per_s": 4.7, "lifetime_ps": 360, "percent_of_heat": 4.7}, {"branch": 2, "at": "q = (1/21, 0, 0)", "equivalent_wavevectors": 6, "frequency_cm-1": 15, "speed_km_per_s": 2.8, "lifetime_ps": 390, "percent_of_heat": 1.8}, {"branch": 2, "at": "q = (1/21, 0, 1/5)", "equivalent_wavevectors": 12, "frequency_cm-1": 16, "speed_km_per_s": 2.6, "lifetime_ps": 190, "percent_of_heat": 1.5}, {"branch": 5, "at": "q = (1/21, 0, 2/5)", "equivalent_wavevectors": 12, "frequency_cm-1": 31, "speed_km_per_s": 3.1, "lifetime_ps": 100, "percent_of_heat": 1.0}, {"branch": 4, "at": "q = (1/21, 0, 2/5)", "equivalent_wavevectors": 12, "frequency_cm-1": 30, "speed_km_per_s": 3.1, "lifetime_ps": 110, "percent_of_heat": 0.9}, {"branch": 5, "at": "q = (1/21, 1/21, 1/5)", "equivalent_wavevectors": 12, "frequency_cm-1": 46, "speed_km_per_s": 4.4, "lifetime_ps": 55, "percent_of_heat": 0.9}, {"branch": 5, "at": "q = (1/21, 0, 1/5)", "equivalent_wavevectors": 12, "frequency_cm-1": 33, "speed_km_per_s": 3.4, "lifetime_ps": 87, "percent_of_heat": 0.9}], "heat_capacity_weighted_anharmonic_linewidth_percent_of_frequency": 0.77, "cubic_forces_at_classical_thermal_displacements_percent_of_harmonic": 16, "four_phonon_percent_of_heat_carrying_phonons_scattering": 4, "tunnelling_percent_of_conductivity": 0}, "ground_state": {"method": "r²SCAN+rVV10", "program": "dft", "energy_above_hull_meV_per_atom": 150, "magnetic_order": "antiferromagnetic", "kind_of_order_is_decided_in_this_method": false}, "notes_on_the_results": {"notes": ["The force constants were fitted to the forces in 24 randomly displaced supercells, without the long-range forces of Born charges, which couldn't be calculated.", "The forces are those of the antiferromagnetic state that was calculated, at 0 K. Its spins then have less symmetry than the crystal, so the fit averages the force constants over their domains, and misses the harmonic forces by 6.7%. Heat that the spins carry is left out, and so is their scattering of phonons. That scattering would lower the lattice's part, above all where the spins are disordered. In our test at 300 K, MnF₂, MnO and MnTe, and NiO and Fe₂O₃ with a U, came out at 0.7 to 1.4 times their measured conductivities, but Cr₂O₃ at 3.4 times.", "The conductivity would be 5% higher without four-phonon scattering, and 11% lower in the relaxation-time approximation.", "Our own correction for the longest sound waves, which phono3py's mesh samples poorly, gives 6% of the conductivity.", "By the fitted force constants, the lowest optical mode at Γ is 22 cm⁻¹, moving the atoms mostly perpendicular to c, with 75% of its kinetic energy on Se and 25% on Cr; and the lowest mode of the waves that double the cell, at A, is 15 cm⁻¹, moving the atoms mostly perpendicular to c, with 75% of its kinetic energy on Se and 25% on Cr. Under 40 cm⁻¹ the fit can be off by tens of cm⁻¹, and can hide a weak instability. A mode can be low because its atoms are heavy, so these shares needn't show which atom is held most loosely.", "A separate calculation of its harmonic spectrum, by frozen waves, found no imaginary mode at its own wavevectors.", "The remaining notes are on the crystal's structure and ground state.", "Another structure of this formula, one from the Materials Project in space group P-3m1, lies 107 meV per atom below the crystal.", "The magnetic order is undecided, since the states that were compared may fill their orbitals differently.", "In its magnetic order, a distortion strains the crystal by up to 0.8% and shifts atoms by up to 0.05 Å, which is averaged out in the structure that is given."]}, "run_times": {"this_property": ["Drawing of randomly displaced supercells: 1 s on 4 vCPUs (Intel Xeon).", "r²SCAN+rVV10 single point, 28 runs (spin-polarised): from 85 s (72 atoms, 12 k-points) to 8.2 min (120 atoms, 36 k-points) on 16 vCPUs (AMD EPYC), summing to 91 min.", "PBEsol+U single point, 8 runs (24 atoms, spin-polarised): from 11 s (12 k-points, light settings) to 32 s (24 k-points) on 4 vCPUs (AMD EPYC), summing to 2.8 min.", "PBEsol+U single point (24 atoms, 96 k-points, spin-polarised): 20 s on 16 vCPUs (AMD EPYC).", "PBEsol+U search for the lowest filling of the orbitals, 2 runs (24 atoms, 8 k-points, spin-polarised, light settings): 22 s each on 4 vCPUs (AMD EPYC).", "PBEsol+U relaxation, 2 runs (24 atoms, 80 k-points, spin-polarised): 23 s (2 steps) and 59 s (9 steps) on 16 vCPUs (AMD EPYC).", "PBEsol+U single point with band energies, 4 runs (24 atoms, 80 k-points, spin-polarised): from 28 s (bands at 15 k-points) to 52 s (bands at 63 k-points) on 16 vCPUs (AMD EPYC), summing to 2.5 min.", "phono3py and FourPhonon, phonon Boltzmann transport with three-phonon scattering and randomly sampled four-phonon processes, after a fit of force constants to given forces (6 atoms, 2,205 three-phonon q-points): 4.6 min on 16 vCPUs (AMD EPYC).", "Together these used 27 vCPU-hours."]}}